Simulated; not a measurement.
{"formula": "BaV6Se8", "space_group": "R-3", "property": "relaxed structure and formation energy", "method": {"name": "r²SCAN", "program": "dft", "known_error": "On magnetic metals in our tests, it missed measured formation enthalpies by 0.08 eV per atom and volumes by 2% on average. Its competing phases and elements may have used any of our builds. Put on one zero, their energies agreed within 0.13 meV per atom in nine of ten, but about one magnetic run in fifty ended in another state."}, "notes": ["A learned potential took the relaxation's first steps, and DFT finished it. No distortion of lower symmetry was looked for, except any that an order of spins or orbitals brings, so the crystal may be unstable against one.", "The hull is built from a list of measured and predicted phases of these elements, in the same method. Most of those were relaxed by a learned potential and then loosely by DFT, which in a few left the potential's cell as it was.", "In our tests the cohesive energies of 22 transition metals missed by 0.4 eV per atom on average, and a compound carries its elements' errors in proportion.", "The states at the Fermi level are averaged over about 0.1 eV.", "A label such as Se1 counts that element's sites, in the structure's order.", "The formation energy is relative to bcc Ba, bcc V and trigonal Se.", "Our list of phases has no other structure of this formula, so none was compared.", "Without a U, r²SCAN can turn an insulating sulfide or selenide with moments into a metal, as r²SCAN did GaV₄S₈ in our tests, though most such metals had no gap in HSE06 either.", "r²SCAN can give a metal moments that are too large, or that the real one lacks, and can choose the wrong order.", "r²SCAN's large moments on V made several metals' volumes over 5% too large in our tests."], "structure": {"cell": {"a": 9.724, "c": 12.106}, "sites": [["Ba", "3a", 0, 0, 0], ["V", "18f", 0.013, 0.1815, 0.3996], ["Se", "6c", 0, 0, 0.2551], ["Se", "18f", 0.0189, 0.3762, 0.252]], "relaxed_in": "r²SCAN", "before_relaxation": {"source": "a calculated one from the Alexandria database", "space_group": "R-3", "cell": {"a": 9.638, "c": 12.061}, "sites": [["Ba", "3a", 0, 0, 0], ["V", "18f", 0.0134, 0.1761, 0.4071], ["Se", "6c", 0, 0, 0.2571], ["Se", "18f", 0.0171, 0.3726, 0.2533]]}}, "values": {"formation_energy_eV_per_atom": -1.108, "energy_above_hull_meV_per_atom": 123, "cohesive_energy_eV_per_atom": 4.46, "band_gap_eV": 0.0, "states_at_fermi_level_per_eV_per_atom": 0.59, "unenhanced_sommerfeld_coefficient_mJ_per_K2_per_mol_of_atoms": 1.4, "density_g_per_cm3": 5.4, "volume_Å3_per_atom": 22.03, "magnetic_order": "antiferromagnetic", "kind_of_order_is_decided_in_this_method": true, "net_moment_μB_per_formula_unit": 0.0, "dimensions_of_bonding": 3, "is_polar": false, "nearest_neighbours_Å": {"V–Se": 2.44, "Ba–Se": 3.09}, "neighbours": {"Ba": "8 Se (2 at 3.09 and 6 at 3.38 Å) [BaSe₈ cube]", "V": "5 Se at 2.44 to 2.58 Å and 4 V (2 at 2.95 and 2 at 2.97 Å)", "Se1": "3 V at 2.44 Å and 1 Ba at 3.09 Å", "Se2": "4 V (1 at 2.56, 1 at 2.57 and 2 at 2.58 Å) and 1 Ba at 3.38 Å"}, "lowest_mixture_of_other_formulas": [{"formula": "V3Se4", "space_group": "C2/m", "share_of_atoms": 0.467, "formation_energy_eV_per_atom": -1.047, "structure_is_from": "the Materials Project"}, {"formula": "VSe", "space_group": "P6_3/mmc", "share_of_atoms": 0.4, "formation_energy_eV_per_atom": -1.059, "structure_is_from": "the Materials Project"}, {"formula": "BaSe", "space_group": "Fm-3m", "share_of_atoms": 0.133, "formation_energy_eV_per_atom": -2.389, "structure_is_from": "the Materials Project"}], "energy_above_that_mixture_meV_per_atom": 123}, "notes_on_the_results": {"notes": ["Through its 8 Se, Ba shares edges with 6 V, and corners with 18 V. Through its 5 Se, V shares edges with 1 Ba and 5 V, and corners with 3 Ba and 4 V (V–Se–V 126 to 140°)."]}, "run_times": {"relaxation_and_ground_state": ["The learned potential PET-OMat, first guess at the structure, which DFT may not use (15 atoms): 12 s on 4 vCPUs (AMD EPYC).", "r²SCAN single point, 2 runs (15 atoms): 18 s (128 k-points, light settings) and 22 s (32 k-points, spin-polarised) on 4 vCPUs (Intel Xeon).", "r²SCAN single point, 19 runs (spin-polarised): from 10 s (30 atoms, 4×4×4 k-mesh, light settings) to 2.1 min (15 atoms, 250 k-points) on 16 vCPUs (Intel Xeon), summing to 15 min.", "r²SCAN relaxation, 6 runs (spin-polarised): from 29 s (15 atoms, 128 k-points, 6 steps) to 2.8 min (30 atoms, 4×4×4 k-mesh, 10 steps) on 16 vCPUs, summing to 11 min.", "r²SCAN single point with band energies (15 atoms, 250 k-points, bands at 136 k-points, spin-polarised): 1.9 min on 16 vCPUs (Intel Xeon).", "Together these used 7.7 vCPU-hours."]}}